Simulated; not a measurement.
{"formula": "Sr2PtSbN", "space_group": "P4/mmm", "property": "band gap", "method": {"name": "HSE06, without phonons or spin–orbit coupling, but for the values that name the coupling", "program": "dft", "known_error": "In our tests HSE06 closed several narrow gaps, of up to 0.3 eV, and an optical one of 0.75 eV. A zero can also be false where the real crystal has a lower symmetry."}, "notes": ["The calculation keeps the crystal's symmetry, so it could miss a gap that needs orbitals or charges to order, or atoms to pair."], "structure": {"cell": {"a": 5.672, "c": 3.762}, "sites": [["Sr", "2e", 0, 0.5, 0.5], ["Pt", "1a", 0, 0, 0], ["Sb", "1c", 0.5, 0.5, 0], ["N", "1b", 0, 0, 0.5]], "relaxed_in": "r²SCAN+rVV10", "starting_structure": "a calculated one from the Alexandria database"}, "values": {"band_gap_eV": 0.0, "band_gap_with_spin_orbit_eV": 0.0}, "ground_state": {"method": "r²SCAN+rVV10", "program": "dft", "energy_above_hull_meV_per_atom": 92, "band_gap_eV": 0.0, "band_gap_with_spin_orbit_eV": 0.0, "magnetic_order": "none"}, "notes_on_the_results": {"notes": ["When HSE06 is made self-consistent with spin–orbit coupling, there is still no gap."]}, "run_times": {"this_property": ["HSE06 single point with band energies (5 atoms, 175 k-points, bands at 8 k-points): 20 s on 16 vCPUs (Intel Xeon).", "HSE06 single point (5 atoms, 175 k-points): 16 s on 16 vCPUs (Intel Xeon).", "r²SCAN+SOC single point with band energies (5 atoms, 192 k-points, with a search for the band edges over many further k-points): 12 s on 16 vCPUs (Intel Xeon).", "HSE06+SOC single point with band energies (5 atoms, 175 k-points, bands at 3 k-points): 2.1 min on 16 vCPUs (Intel Xeon).", "r²SCAN single point, 2 runs (5 atoms): 5 s (72 k-points) and 11 s (648 k-points) on 4 vCPUs (Intel Xeon).", "r²SCAN single point with band energies (5 atoms, 350 k-points, bands at 165 k-points): 17 s on 4 vCPUs (Intel Xeon).", "Together these used 48 vCPU-minutes."]}}